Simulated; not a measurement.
{"material": "amorphous SiO₂/largely crystalline HfO₂ with an oxide layer of 50% La and 50% Pr", "family": "dipole layers between amorphous silica and largely crystalline hafnia", "design": {"dopant": "Pr", "codopant": "La", "share": 50}, "added_cations_1e14_per_cm2": {"La": 3.63, "Pr": 3.63}, "method": "Learned potentials made this structure. NEP89 quenched the two films, and PET-MAD relaxed them, and then, with every mass set to 25 u, melted the middle of the stack at 5000 K, held it at 3200 K for 4.5 ps, cooled it to 1400 K in 9 ps and then to 100 K, and relaxed it. r²SCAN in our DFT code at 500 eV (PAW, Γ point, dipole correction) then relaxed it for up to 12 steps, towards 0.12 eV/Å. Atoms tagged 0 stayed where the potentials put them, and those tagged 2 moved as one body. The undoped stacks' and crystalline oxides' values were calculated beforehand in our DFT code, with the same PAW files. A threshold shift is the vacuum step of a blank, which is the same stack with a layer of HfO₂, less this stack's. The learned potential is poor for open 4f shells, so it melted La in place of Pr, and only the DFT relaxation tells the two apart. There Pr is trivalent, with its 4f electrons held in the core, so their levels are left out of the gap.", "check_against_measurements": "This method missed its check: for six elements, differences between mean shifts were 0.32 V off, where 0.25 was allowed and predicting no change gives 0.44. That supports a large change's direction, and not its size. The other quantities are unchecked. No measured shift was compared for Pr.", "limits": "There is no silicon channel, gate metal or fixed charge, and the layer was put at the interface by hand. The potentials have no explicit long-range electrostatics. PET-MAD's energies favour large dipoles more than r²SCAN's do, so it probably exaggerates differences between layers. The slab's free faces can set its gap. The melt's height is fixed by an assumed volume for each oxide, which the added thickness mostly repeats.", "note": "This is one small glass. Its step scatters from glass to glass by 0.6 to 1.2 V, depending on the layer, so only the mean of many is a prediction. A state's shares are as our DFT code divides it among the atoms, and another division would give other shares.", "caution": "Some of these results are doubtful; see the notes after them.", "zero_of_the_shifts": "The blank only adds HfO₂ to HfO₂, which should shift nothing, yet its vacuum step lies 0.26 ± 0.05 V from that of the stack with no layer, for an unknown cause. So the zero of these shifts is unsure by about that much, and those from the blank were mostly more negative than the measured ones.", "threshold_shift_of_all_cells_V": {"mean": -0.665, "standard_error": 0.074, "cells": 126, "mean_from_the_stack_with_no_layer": -0.4}, "r2SCAN": {"vacuum_step_hafnia_less_silica_eV": -1.48, "slab_gap_eV": 3.773, "highest_filled_state_shares": {"O": 0.95, "Si": 0.03, "Hf": 0.0, "Pr": 0.0, "La": 0.01}, "lowest_empty_state_shares": {"O": 0.43, "Si": 0.0, "Hf": 0.4, "Pr": 0.02, "La": 0.14}, "threshold_shift_V": 0.334, "largest_force_left_eV_per_angstrom": 0.117, "dopants": {"La": {"effective_coordination_number": 4.8, "oxygen_bond_angstrom": 2.388, "share_of_its_oxygens_on_Si": 0.5, "share_of_its_oxygens_on_Hf": 0.5}, "Pr": {"effective_coordination_number": 5.58, "oxygen_bond_angstrom": 2.443, "share_of_its_oxygens_on_Si": 0.32, "share_of_its_oxygens_on_Hf": 0.74}}, "Si_O_Si_bridges": 41, "oxygens_on_one_Si": 14, "O_O_bonds": 0}, "structure_from_the_learned_potentials": {"cell_angstrom": [10.5, 10.5, 29.0], "elements": "O O O O O O O O O Si O O Si Si O Si Si Si O O O O O O O Si O O O O O Si O O O O O O O O O O Si Si Si O Si O O O Si O O O Si Si O O Si Si Si O Si O Si Si O O Si O Si Si O Hf O O Hf Hf Hf O O Hf Hf O O O O Hf O O O O Hf Hf Hf Hf Hf O O O O Hf Hf O O O Hf O Hf O O O Hf Hf O O Hf O O Hf O Hf O O O Hf Hf O O O O O O Hf O O O O O O O O O O O O Pr Pr La O La O O O O O O O La Pr Pr La O O", "tags": "01101110110101000101001000100111001000011100110111111101000100000100111121112212122111121122111111222112222212221121222222121221111122122212111111111111111111111111", "positions_angstrom": [[2.528, 2.356, 7.545], [2.85, 8.28, 10.373], [9.425, 0.773, 9.89], [9.384, 2.866, 5.272], [1.813, 6.688, 13.122], [2.166, 5.839, 10.448], [7.089, 6.241, 10.851], [5.701, 1.542, 7.93], [4.743, 0.593, 12.688], [2.842, 6.944, 9.488], [9.777, 0.232, 5.541], [0.962, 4.214, 11.98], [1.121, 2.605, 8.319], [1.28, 2.645, 11.553], [4.651, 5.591, 5.002], [5.046, 5.304, 8.156], [5.757, 1.38, 6.317], [10.257, 9.936, 9.41], [10.267, 6.33, 7.357], [0.202, 1.762, 12.31], [6.161, 8.542, 7.659], [0.676, 4.146, 8.162], [4.39, 8.21, 14.837], [8.3, 8.687, 5.99], [2.06, 7.514, 8.143], [2.782, 2.344, 5.926], [2.897, 0.254, 10.896], [6.246, 7.569, 5.217], [6.214, 5.723, 7.124], [10.104, 8.879, 10.598], [1.366, 10.109, 8.985], [8.585, 5.496, 11.076], [2.756, 3.814, 5.238], [6.211, 10.37, 5.843], [7.309, 2.293, 9.859], [10.495, 1.789, 7.477], [9.468, 9.701, 7.996], [2.093, 6.323, 5.833], [4.251, 1.66, 5.704], [4.208, 9.838, 8.822], [1.285, 2.415, 9.918], [5.658, 8.334, 10.401], [6.706, 8.83, 6.163], [8.045, 3.649, 5.858], [2.798, 9.744, 9.682], [4.798, 2.104, 10.465], [3.29, 5.213, 5.821], [5.201, 0.616, 18.51], [2.826, 2.439, 12.085], [4.378, 6.4, 9.167], [3.863, 1.3, 11.595], [5.58, 4.05, 9.063], [6.898, 10.304, 9.498], [9.2, 5.253, 9.593], [1.117, 7.121, 6.871], [7.876, 0.809, 10.341], [1.428, 1.684, 5.277], [7.371, 4.934, 5.03], [9.78, 4.975, 8.124], [2.008, 5.46, 12.047], [6.162, 5.963, 5.519], [6.855, 2.518, 5.882], [9.676, 9.382, 6.425], [8.59, 4.231, 7.298], [10.389, 1.69, 5.846], [5.737, 9.256, 9.077], [3.717, 4.89, 7.351], [0.492, 8.458, 6.18], [6.312, 7.489, 11.61], [8.078, 4.154, 11.819], [5.831, 2.429, 9.247], [9.058, 0.084, 15.846], [3.586, 9.148, 23.998], [3.621, 4.734, 17.154], [10.46, 3.184, 20.306], [1.279, 8.051, 18.363], [1.836, 2.747, 23.568], [1.837, 7.996, 23.565], [8.771, 2.746, 16.969], [7.088, 6.707, 23.934], [5.201, 3.34, 17.612], [3.586, 5.332, 22.467], [5.337, 7.995, 23.566], [8.534, 6.251, 17.954], [3.399, 3.134, 15.905], [5.119, 1.149, 15.716], [7.024, 5.578, 20.315], [0.09, 0.083, 22.467], [3.655, 7.957, 19.563], [8.975, 6.9, 15.229], [0.084, 3.898, 23.991], [5.335, 9.463, 22.178], [0.94, 3.423, 18.664], [3.804, 1.483, 17.274], [5.269, 6.7, 19.86], [0.478, 9.909, 18.318], [5.507, 3.131, 15.336], [6.158, 8.686, 17.059], [0.087, 6.708, 23.934], [3.588, 1.458, 23.94], [1.837, 4.212, 22.176], [7.025, 9.778, 18.532], [3.676, 6.474, 14.155], [8.839, 9.466, 22.174], [1.839, 1.485, 21.986], [8.84, 6.737, 21.98], [8.836, 2.745, 23.561], [0.088, 9.15, 23.992], [9.248, 1.627, 19.973], [7.084, 3.896, 23.987], [5.333, 1.484, 21.98], [7.088, 1.456, 23.931], [8.602, 7.021, 19.758], [1.989, 6.714, 19.833], [5.336, 6.734, 21.982], [2.817, 2.807, 18.504], [5.335, 2.746, 23.561], [8.836, 4.215, 22.173], [8.842, 1.487, 21.978], [0.086, 5.331, 22.466], [1.839, 6.734, 21.982], [7.087, 0.08, 22.465], [0.062, 0.081, 20.256], [3.587, 3.899, 23.993], [10.264, 4.067, 17.123], [7.086, 5.332, 22.466], [3.587, 0.081, 22.471], [0.015, 6.22, 20.164], [10.281, 9.685, 16.424], [10.405, 1.61, 18.164], [7.415, 3.698, 15.893], [2.413, 10.499, 17.536], [1.84, 9.46, 22.174], [8.838, 7.998, 23.562], [9.485, 1.624, 15.415], [3.586, 6.707, 23.938], [0.087, 1.457, 23.937], [5.334, 4.213, 22.171], [3.624, 5.475, 20.38], [7.087, 9.148, 23.991], [7.343, 0.539, 20.212], [8.054, 0.499, 17.117], [7.973, 2.762, 18.826], [9.006, 8.896, 18.809], [4.964, 5.182, 15.262], [6.726, 8.139, 19.754], [0.061, 6.497, 16.664], [5.573, 4.368, 11.82], [9.603, 8.42, 12.776], [4.945, 6.147, 17.908], [5.851, 2.6, 19.713], [8.353, 9.961, 14.555], [3.437, 4.93, 12.679], [2.703, 6.314, 16.002], [5.222, 6.731, 12.56], [9.49, 6.397, 12.004], [1.919, 5.281, 18.33], [7.246, 8.37, 12.566], [8.709, 2.368, 13.161], [3.75, 8.431, 17.168], [7.005, 6.494, 16.222], [5.977, 9.937, 14.062], [7.759, 0.675, 11.936], [6.137, 2.983, 13.489]]}, "structure_after_r2SCAN": {"cell_angstrom": [10.5, 10.5, 29.0], "elements": "O O O O O O O O O Si O O Si Si O Si Si Si O O O O O O O Si O O O O O Si O O O O O O O O O O Si Si Si O Si O O O Si O O O Si Si O O Si Si Si O Si O Si Si O O Si O Si Si O Hf O O Hf Hf Hf O O Hf Hf O O O O Hf O O O O Hf Hf Hf Hf Hf O O O O Hf Hf O O O Hf O Hf O O O Hf Hf O O Hf O O Hf O Hf O O O Hf Hf O O O O O O Hf O O O O O O O O O O O O Pr Pr La O La O O O O O O O La Pr Pr La O O", "tags": "01101110110101000101001000100111001000011100110111111101000100000100111121112212122111121122111111222112222212221121222222121221111122122212111111111111111111111111", "positions_angstrom": [[2.528, 2.356, 7.545], [2.9, 8.344, 10.335], [9.475, 0.826, 9.849], [9.384, 2.866, 5.272], [1.987, 6.782, 13.115], [2.189, 5.898, 10.45], [7.299, 6.442, 10.724], [5.701, 1.542, 7.93], [4.74, 0.624, 12.686], [2.866, 6.986, 9.481], [9.777, 0.232, 5.541], [1.08, 4.269, 12.033], [1.121, 2.605, 8.319], [1.382, 2.715, 11.536], [4.651, 5.591, 5.002], [5.046, 5.304, 8.156], [5.757, 1.38, 6.317], [10.318, 9.992, 9.362], [10.267, 6.33, 7.357], [0.308, 1.784, 12.232], [6.161, 8.542, 7.659], [0.676, 4.146, 8.162], [4.775, 8.443, 14.546], [8.3, 8.687, 5.99], [2.06, 7.514, 8.143], [2.782, 2.344, 5.926], [2.928, 0.325, 10.856], [6.246, 7.569, 5.217], [6.214, 5.723, 7.124], [10.24, 8.95, 10.55], [1.422, 10.182, 8.914], [8.737, 5.65, 11.052], [2.756, 3.814, 5.238], [6.211, 10.37, 5.843], [7.37, 2.359, 9.793], [10.495, 1.789, 7.477], [9.468, 9.701, 7.996], [2.093, 6.323, 5.833], [4.251, 1.66, 5.704], [4.253, 9.89, 8.794], [1.354, 2.47, 9.91], [5.728, 8.449, 10.415], [6.706, 8.83, 6.163], [8.045, 3.649, 5.858], [2.839, 9.809, 9.644], [4.874, 2.132, 10.464], [3.29, 5.213, 5.821], [5.719, 1.024, 18.308], [2.914, 2.513, 12.068], [4.409, 6.42, 9.168], [3.91, 1.35, 11.578], [5.601, 4.065, 9.058], [6.965, 10.36, 9.418], [9.284, 5.254, 9.595], [1.117, 7.121, 6.871], [7.921, 0.865, 10.278], [1.428, 1.684, 5.277], [7.371, 4.934, 5.03], [9.78, 4.975, 8.124], [2.129, 5.524, 12.055], [6.162, 5.963, 5.519], [6.855, 2.518, 5.882], [9.676, 9.382, 6.425], [8.59, 4.231, 7.298], [10.389, 1.69, 5.846], [5.779, 9.315, 9.055], [3.717, 4.89, 7.351], [0.492, 8.458, 6.18], [6.519, 7.624, 11.555], [8.155, 4.354, 11.811], [5.87, 2.44, 9.228], [9.559, 0.509, 15.584], [4.137, 9.682, 23.666], [4.138, 5.126, 16.958], [10.969, 3.61, 19.967], [1.769, 8.408, 17.98], [2.388, 3.281, 23.236], [2.388, 8.53, 23.233], [9.299, 3.194, 16.65], [7.64, 7.241, 23.602], [5.74, 3.79, 17.372], [4.137, 5.866, 22.135], [5.888, 8.529, 23.234], [9.004, 6.703, 17.622], [3.824, 3.485, 15.786], [5.566, 1.487, 15.576], [7.545, 6.073, 19.992], [0.641, 0.616, 22.135], [4.154, 8.411, 19.233], [9.451, 7.338, 14.916], [0.636, 4.432, 23.659], [5.886, 9.996, 21.846], [1.488, 3.774, 18.367], [4.257, 1.825, 17.106], [5.79, 7.196, 19.53], [0.957, 10.286, 18.018], [5.913, 3.452, 15.136], [6.636, 9.132, 16.695], [0.639, 7.242, 23.602], [4.139, 1.992, 23.608], [2.388, 4.745, 21.844], [7.453, 10.256, 18.2], [3.987, 6.702, 13.952], [9.39, 10.0, 21.842], [2.39, 2.019, 21.654], [9.391, 7.271, 21.648], [9.388, 3.279, 23.228], [0.639, 9.684, 23.66], [9.756, 2.039, 19.626], [7.635, 4.43, 23.655], [5.884, 2.017, 21.648], [7.639, 1.99, 23.599], [9.117, 7.492, 19.415], [2.501, 7.146, 19.506], [5.888, 7.268, 21.65], [3.388, 3.169, 18.386], [5.886, 3.28, 23.229], [9.387, 4.749, 21.841], [9.393, 2.02, 21.646], [0.637, 5.865, 22.134], [2.39, 7.267, 21.65], [7.638, 0.614, 22.133], [0.619, 0.532, 19.942], [4.138, 4.433, 23.661], [10.799, 4.501, 16.828], [7.637, 5.866, 22.133], [4.138, 0.615, 22.139], [0.529, 6.701, 19.858], [10.776, 10.09, 16.119], [10.926, 2.014, 17.834], [7.894, 3.98, 15.496], [2.925, 10.832, 17.27], [2.391, 9.994, 21.842], [9.389, 8.532, 23.23], [10.021, 2.029, 15.153], [4.138, 7.24, 23.605], [0.638, 1.991, 23.605], [5.885, 4.747, 21.839], [4.185, 5.945, 20.053], [7.638, 9.682, 23.659], [7.885, 1.013, 19.903], [8.568, 0.939, 16.861], [8.517, 3.238, 18.5], [9.54, 9.353, 18.518], [5.361, 5.497, 15.055], [7.242, 8.626, 19.412], [0.574, 6.83, 16.385], [5.728, 4.503, 11.627], [9.898, 8.534, 12.773], [5.475, 6.612, 17.589], [6.399, 3.107, 19.433], [8.769, 10.424, 14.324], [3.615, 5.049, 12.578], [3.117, 6.674, 15.842], [5.455, 6.77, 12.429], [9.713, 6.503, 11.936], [2.424, 5.644, 18.107], [7.441, 8.466, 12.559], [8.862, 2.523, 13.025], [4.171, 8.76, 16.823], [7.434, 6.932, 15.903], [6.336, 10.264, 13.89], [7.749, 0.778, 11.866], [6.288, 3.076, 13.278]]}, "notes_on_the_results": {"known_limit": "Where our DFT code holds a lanthanide's 4f shell in the core, it uses pslibrary's PAW files with an added f projector. That projector was set by agreement with VASP, so a repeat in VASP isn't wholly independent. "}, "run_times": ["melt and quench of 2 cells with the learned potential PET-MAD, 64 runs (164 atoms): 2,612 to 6,873 s each on 4 vCPUs (AMD EPYC, Intel Xeon).", "r²SCAN relaxation in our DFT code, 126 runs (164 atoms): 172 to 1,145 s each on 16 vCPUs (AMD EPYC, Intel Xeon).", "HSE06 single point in our DFT code, 4 runs (164 atoms): 485 to 807 s each on 16 vCPUs (AMD EPYC, Intel Xeon)."]}